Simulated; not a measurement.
{"formula": "YVO2(SeO3)2", "space_group": "Aem2", "property": "dielectric response", "method": {"name": "r²SCAN perturbation theory, at 0 K", "program": "dft", "known_error": "In our tests against measurements, in r²SCAN, electronic permittivities under 5, in transition metals' compounds, were typically 10% off (4 crystals)."}, "notes": ["In our tests on crystals that have gaps under 1.5 eV and no Pb or Bi, the electronic permittivity was up to 40% off.", "The indices and the reflectance, at normal incidence, hold well below the gap and above the vibrations, and the polarisability is by Clausius and Mossotti's relation. A single permittivity is a mean over directions, and the single index and the reflectance follow from the mean electronic permittivity. The principal indices are listed lowest first, and the birefringence is their spread.", "Tensors have x along a and y in the plane of a and b, and a Born tensor is that of the atom at its site's listed position, with a row for each direction of the field. An element's sites are numbered in the structure's order.", "The listed frequencies are harmonic, at Γ and transverse, with each degenerate set given once, and a negative one is imaginary. Stability away from Γ wasn't calculated.", "The remaining notes are on the crystal's structure and ground state.", "The gap in r²SCAN is typically 20 to 30% too narrow, by our tests."], "caution": "Some of these results are doubtful; see the notes after them.", "structure": {"cell": {"a": 10.58, "b": 7.255, "c": 8.055}, "sites": [["Y", "4a", 0, 0, 0], ["V", "4b", 0.5, 0, 0.0095], ["Se", "4c", 0.2021, 0.25, 0.311], ["Se", "4c", 0.2738, 0.25, 0.8523], ["O", "4b", 0.5, 0, 0.2079], ["O", "4c", 0.1229, 0.25, 0.9269], ["O", "4c", 0.1375, 0.25, 0.5093], ["O", "4c", 0.4664, 0.25, 0.4711], ["O", "8d", 0.1122, 0.0697, 0.2433], ["O", "8d", 0.3242, 0.0626, 0.9665]], "relaxed_in": "r²SCAN", "starting_structure": "a measured one from the Crystallography Open Database"}, "values": {"static_permittivity": null, "electronic_permittivity": 4.65, "ionic_permittivity": null, "refractive_index": 2.16, "principal_refractive_indices": [1.926, 2.028, 2.478], "birefringence": 0.552, "reflectance_below_the_gap": 0.134, "electronic_polarisability_Å3_per_formula_unit": 20.3, "static_permittivity_tensor": null, "electronic_permittivity_tensor": [[4.11, 0, 0], [0, 6.14, 0], [0, 0, 3.71]], "born_charges_e": [{"site": "Y", "mean": 4.12, "tensor": [[4.52, 0.82, 0], [0.07, 3.99, 0], [0, 0, 3.85]]}, {"site": "V", "mean": 6.79, "tensor": [[4.53, -0.5, 0], [-0.42, 11.54, 0], [0, 0, 4.3]]}, {"site": "Se1", "mean": 2.89, "tensor": [[2.41, 0, -0.1], [0, 3.56, 0], [0.12, 0, 2.68]]}, {"site": "Se2", "mean": 3.32, "tensor": [[3.79, 0, 0.68], [0, 3.89, 0], [-0.1, 0, 2.29]]}, {"site": "O1", "mean": -1.6, "tensor": [[-0.62, 0, 0], [-0.02, -0.98, 0], [0, 0, -3.2]]}, {"site": "O2", "mean": -2.09, "tensor": [[-3.38, 0, 1.05], [0, -1.78, 0], [0.28, 0, -1.12]]}, {"site": "O3", "mean": -1.86, "tensor": [[-1.73, 0, 0.2], [0, -1.82, 0], [0.81, 0, -2.03]]}, {"site": "O4", "mean": -3.57, "tensor": [[-1.16, 0, -0.04], [0, -8.62, 0], [-0.05, 0, -0.93]]}, {"site": "O5", "mean": -1.85, "tensor": [[-1.66, -0.33, -0.12], [-1.06, -2.05, -0.39], [-0.5, -0.39, -1.85]]}, {"site": "O6", "mean": -2.14, "tensor": [[-2.51, 0.83, -0.93], [0.92, -2.85, 0.96], [-0.34, 0.18, -1.07]]}], "infrared_active_frequencies_cm-1": [-415, 71, 76, 78, 87, 90, 117, 133, 136, 162, 165, 172, 185, 193, 199, 203, 206, 218, 238, 242, 244, 251, 266, 278, 295, 303, 304, 307, 344, 381, 388, 408, 419, 420, 431, 431, 440, 459, 468, 481, 482, 527, 543, 543, 632, 644, 656, 669, 711, 755, 805, 820, 825, 849, 936], "permittivity_that_each_adds": null, "other_optical_frequencies_cm-1": [125, 130, 152, 198, 219, 253, 288, 390, 473, 557, 581, 751, 757, 1021], "highest_polar_longitudinal_frequency_cm-1": 986}, "ground_state": {"method": "r²SCAN", "program": "dft", "energy_above_hull_meV_per_atom": 14, "magnetic_order": "none"}, "notes_on_the_results": {"notes": ["The least direct gap is only 1.49 eV in r²SCAN, whose gaps are usually too narrow, so the electronic permittivity and the figures that grow with it may be too large. In our tests r²SCAN's ε∞ was 7% above measurement in GaAs, but 29% in Cu₂O, whose band edge has d states.", "The static permittivity is too unsure to count as a result. A vibration at Γ is imaginary, at 415i cm⁻¹, so in r²SCAN the crystal would distort, unless zero-point motion or heat holds it. The ions' response holds only at a minimum. Moving the atoms along the vibration at 415i cm⁻¹ would lower the space group to Pc. From the electrons and the real vibrations alone, the static permittivity would be 11.9 along a, 16.7 along b and 7.76 along c, with a mean of 12.1. That leaves out a polar vibration that came out imaginary or at zero, so a real crystal's value may be far higher for a field along that vibration's dipole.", "The lowest optical vibration's kinetic energy is 52% V and 47% O, and the highest one's 76% O and 24% V.", "By site, the lowest vibration's kinetic energy is 52% V and 40% O4."]}, "run_times": {"this_property": ["r²SCAN DFPT Γ-point phonons, permittivity and Born charges with their ground state (24 atoms, 72 k-points, further k-points of its own for the field's response): 3.1 min on 16 vCPUs (AMD EPYC)."]}}